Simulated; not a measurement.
{"formula": "MgMn2I6", "space_group": "C2/m", "property": "electric field gradients and quadrupole couplings", "method": {"name": "r²SCAN+U+rVV10 (U = 1.7 eV on Mn)", "program": "dft", "known_error": "In our tests on 74 crystals, none a known magnet or with a U, 83 quadrupole couplings lay typically 10% from the measured ones, but small ones can be far off, and in four salts with nearly degenerate d orbitals Fe's Mössbauer splittings were mostly 1.6 to 3 times too large."}, "notes": ["The gradients are for atoms at rest. Vzz is the tensor's principal value of largest size. A coupling is the size of eQVzz/h, for the isotope's tabulated quadrupole moment Q (Stone, IAEA, INDC(NDS)-0833, 2021). A site's number counts its element's sites in the structure's order.", "Spin–orbit coupling is left out, which can move the gradients at and beside I. In our tests it moved some heavy elements' by next to nothing, and Bi's in Bi₂Se₃ by over half.", "The gradients are those of the magnetic state, whose order, uneven filling of the orbitals or slight distortion can give a site a gradient or an asymmetry that the structure's symmetry forbids. Where it makes a site's atoms differ, the largest is given. An NQR line leaves out the hyperfine field of that order, which would split it.", "The remaining notes are on the crystal's structure and ground state.", "In our tests on five chlorides and bromides, the gap in r²SCAN with a U was up to 1.5 eV too narrow.", "With spin–orbit coupling a gap in r²SCAN+U+rVV10 is usually too narrow, so it needn't be nearer the real one than the gap without.", "r²SCAN+U+rVV10 can choose the wrong magnetic order, or give one to a crystal that really has none."], "caution": "The crystal's structure or ground state is in some doubt; see the notes after the results.", "structure": {"cell": {"a": 18.236, "b": 4.148, "c": 8.384, "beta": 104.14}, "sites": [["Mg", "2a", 0, 0, 0], ["Mn", "4i", 0.3334, 0, 0.6667], ["I", "4i", 0.1652, 0, 0.0878], ["I", "4i", 0.1684, 0, 0.5789], ["I", "4i", 0.4984, 0, 0.7541]], "relaxed_in": "r²SCAN+U+rVV10 (U = 1.7 eV on Mn)", "starting_structure": "a calculated one from the Alexandria database"}, "values": {"sites": {"Mg": {"Vzz_1e21_V_per_m2": 0.01, "asymmetry": 0.06, "isotope": "25Mg", "quadrupole_coupling_size_MHz": 0.047, "highest_NQR_line_MHz": 0.014}, "Mn": {"Vzz_1e21_V_per_m2": -0.035, "asymmetry": 0.29, "isotope": "55Mn", "quadrupole_coupling_size_MHz": 0.278, "highest_NQR_line_MHz": 0.082}, "I1": {"Vzz_1e21_V_per_m2": -4.89, "asymmetry": 0.39, "Vzz_axis": "at 40° to its shortest bond (to Mg)", "isotope": "127I", "quadrupole_coupling_size_MHz": 81.3, "highest_NQR_line_MHz": 23.7}, "I2": {"Vzz_1e21_V_per_m2": -4.52, "asymmetry": 0.04, "Vzz_axis": "at 55° to its shortest bond (to Mn)", "isotope": "127I", "quadrupole_coupling_size_MHz": 75.2, "highest_NQR_line_MHz": 22.5}, "I3": {"Vzz_1e21_V_per_m2": -4.69, "asymmetry": 0.57, "Vzz_axis": "at 50° to its shortest bond (to Mg)", "isotope": "127I", "quadrupole_coupling_size_MHz": 78.0, "highest_NQR_line_MHz": 22.2}}}, "ground_state": {"method": "r²SCAN+U+rVV10", "program": "dft", "energy_above_hull_meV_per_atom": 0, "magnetic_order": "antiferromagnetic"}, "notes_on_the_results": {"notes": ["By Löwdin's projections, I1's p orbital along the axis of Vzz holds 1.88 electrons, and the two across it 1.84 each on average; I2's p orbital along the axis of Vzz holds 1.86 electrons, and the two across it 1.83 each on average; I3's p orbital along the axis of Vzz holds 1.89 electrons, and the two across it 1.85 each on average. These counts move charge from anions to cations, so they compare only between sites with like neighbours, and to about 0.03 electron. In our tests an imbalance of under 0.2 electron followed the gradient poorly.", "The remaining notes are on the crystal's structure and ground state.", "The ground state's band edges weren't searched for again with spin–orbit coupling, so its gap with that may be too wide."]}, "run_times": {"this_property": ["r²SCAN+U+rVV10 single point with electric field gradients (18 atoms, 75 k-points, spin-polarised): 40 s on 16 vCPUs (AMD EPYC).", "r²SCAN+U+rVV10 single point (18 atoms, 75 k-points, spin-polarised): 34 s on 16 vCPUs (AMD EPYC).", "Together these used 20 vCPU-minutes."]}}